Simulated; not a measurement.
{"formula": "SrPbTe2", "space_group": "P4/mmm", "property": "band gap", "method": {"name": "HSE06, without phonons or spin–orbit coupling, but for the values that name the coupling", "program": "dft", "known_error": "In our tests on 56 compounds of Tl, Pb or Bi, HSE06 without spin–orbit coupling missed the measured gap by 0.5 eV on average, and was usually too wide."}, "notes": ["The change that spin–orbit coupling makes to the gap is from HSE06 made self-consistent with it.", "The gap with the coupling is the one to compare with measurement.", "In our tests on 16 gaps under 4 eV, HSE06 with the coupling was 0.2 eV narrower than measured on average, and it can be 1 eV narrower in an ionic crystal."], "structure": {"cell": {"a": 4.653, "c": 6.588}, "sites": [["Sr", "1a", 0, 0, 0], ["Pb", "1d", 0.5, 0.5, 0.5], ["Te", "1b", 0, 0, 0.5], ["Te", "1c", 0.5, 0.5, 0]], "relaxed_in": "r²SCAN+rVV10", "starting_structure": "a calculated one from the Open Quantum Materials Database"}, "values": {"band_gap_eV": 1.54, "gap_type": "direct", "valence_top_at": "R", "conduction_bottom_at": "R", "least_direct_gap_eV": 1.54, "band_gap_with_spin_orbit_eV": 0.52, "least_direct_gap_with_spin_orbit_eV": 0.52}, "ground_state": {"method": "r²SCAN+rVV10", "program": "dft", "energy_above_hull_meV_per_atom": 8, "band_gap_eV": 1.4, "band_gap_with_spin_orbit_eV": 0.42, "magnetic_order": "none"}, "run_times": {"this_property": ["HSE06 single point with band energies (4 atoms, 108 k-points, bands at 5 k-points): 11 s on 16 vCPUs (Intel Xeon).", "HSE06 single point (4 atoms, 32 k-points): 6 s on 16 vCPUs (AMD EPYC).", "HSE06+SOC single point (4 atoms, 32 k-points): 27 s on 16 vCPUs (AMD EPYC).", "Together these used 12 vCPU-minutes."]}}